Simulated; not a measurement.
{"material": "amorphous C₈₀H₁₅B₅ at 1.950 g/cm³", "family": "covalent amorphous films", "design": {"base": "C", "second": "B", "second_percent": 5, "third": "H", "third_percent": 15, "fourth": null, "fourth_percent": 0, "packing": 63}, "nominal_atomic_percent": {"B": 5.0, "C": 80.0, "H": 15.0}, "method": "One cell of this glass, which learned potentials quenched from the melt and DFT then relaxed. One cell's values scatter about the glass's. Springs hindered gas molecules from forming while it was hot, and where there is Si they also hinder any O from bonding to C or H. The density is an input. So fast a quench leaves far more dangling bonds than a real film has, and the composition may really crystallise or unmix. VASP then calculated the cells in r²SCAN+rVV10 at one k-point, without spin. A cell counts as relaxed if no force is over 0.15 eV/Å. A learned potential proposes how the ions follow a strain or a field, and directions in which it slides are pinned. That can leave one cell's modulus a fifth too high. The moduli are Voigt's averages, an upper bound. Neighbours are counted within 0.4 Å of the sum of their covalent radii but not across four-membered rings, and their means are over the atoms other than hydrogen. The mean bond length averages each kind of bond's median, and leaves out bonds to hydrogen. The formation energy is from the elements' crystals and molecules, whose runs had their own cutoff and k-meshes, with no correction. The electrons' responses are plain r²SCAN's. The spectrum is of independent electrons on a finer mesh, with the empty bands raised by HSE06's shift. The index is at 633 nm, from ε∞ in a finite field, with that spectrum's dispersion. A defect's absorption can pull a cell's index below √ε∞.", "check_against_measurements": {"summary": "Against measurements on deposited films, at their measured densities, this method's mean error, and its root-mean-square error in a change, were: Young's modulus 15% high and 31% (9 cases, and 4 with no value); index 31% high and 76% (10 cases, and 7 with no value); dielectric constant κ 4% low and 23% (13 cases, and 1 with no value). Over amorphous materials of all sorts, they were 1% high and 2% for 50 bond lengths, and 1% high and 13% for 53 coordination numbers. The index did no better than predicting no change. No formation energy or thermal conductivity was compared.", "properties": {"Young's modulus": {"bar": "missed, with an error in a change of 31%, against a bar of 22% and 143% for predicting no change", "least_change_taken_as_resolved": "37%"}, "dielectric constant κ": {"bar": "missed, with an error in a change of 23%, against a bar of 15% and 40% for predicting no change", "least_change_taken_as_resolved": "27%"}, "mean bond length": {"bar": "missed, with an error in a change of 2.7% among films, against a bar of 2% and 22% for predicting no change", "least_change_taken_as_resolved": "4%"}, "mean coordination number": {"bar": "missed, with an error in a change of 13% (15% among films), against a bar of 10% and 69% for predicting no change", "least_change_taken_as_resolved": "17%"}}, "failed": {"refractive index": "an error in a change of 76%, against a bar of 3.5% and 18% for predicting no change"}}, "atoms_in_the_cell": {"B": 6, "C": 88, "H": 16}, "density_g_per_cm3": 1.95, "youngs_modulus_gpa": 172.297, "mean_coordination": 3.106, "mean_bond_length_angstrom": 1.451, "formation_energy_ev_per_atom": 0.442, "pressure_gpa": 1.641, "bulk_modulus_gpa": 119.464, "shear_modulus_gpa": 68.392, "hse06_gap_between_levels_at_gamma_ev": 0.225, "failures": ["It gave no response to a field. Its gap in r²SCAN is under 0.25 eV, which is too narrow for a finite field."], "structure_from_the_learned_potential": {"cubic_cell_side_angstrom": 9.896, "positions_angstrom": {"B": [[2.491, 6.874, 4.373], [3.943, 9.785, 6.156], [0.412, 4.889, 7.584], [9.437, 1.704, 0.463], [5.487, 2.196, 5.54], [4.424, 9.781, 9.328]], "C": [[2.501, 2.429, 4.699], [2.186, 8.773, 9.712], [4.723, 9.724, 0.974], [3.815, 3.771, 8.479], [2.602, 4.169, 7.918], [9.677, 4.64, 2.715], [3.915, 3.866, 9.861], [2.66, 3.589, 0.614], [6.063, 5.441, 4.412], [5.338, 0.023, 6.989], [1.656, 2.742, 0.068], [7.999, 1.448, 0.906], [8.263, 4.549, 2.717], [8.097, 8.577, 7.479], [3.925, 6.576, 4.697], [5.901, 6.428, 1.66], [4.438, 2.809, 6.395], [6.187, 5.729, 5.778], [6.338, 1.032, 3.546], [8.015, 5.843, 0.646], [6.183, 3.718, 8.071], [4.306, 0.081, 4.562], [1.389, 8.843, 1.885], [7.586, 2.398, 1.944], [2.058, 4.289, 1.689], [2.094, 8.169, 5.376], [2.988, 1.095, 6.869], [5.153, 4.363, 0.399], [0.467, 5.515, 3.589], [4.246, 7.131, 5.933], [2.959, 2.463, 6.171], [1.912, 6.234, 9.251], [5.558, 0.1, 8.349], [6.022, 0.133, 1.283], [7.767, 3.767, 1.562], [3.279, 8.202, 6.417], [2.703, 5.153, 2.587], [7.907, 9.601, 8.161], [1.027, 2.387, 4.573], [0.539, 0.759, 9.584], [3.003, 9.462, 8.675], [4.854, 3.439, 7.598], [1.236, 8.758, 3.237], [9.134, 8.298, 2.102], [5.132, 5.264, 1.557], [3.713, 9.347, 1.954], [3.615, 9.34, 3.499], [2.966, 8.226, 7.851], [8.147, 6.14, 7.031], [0.232, 8.644, 1.152], [4.733, 5.742, 3.9], [0.641, 9.126, 9.656], [6.311, 4.182, 9.429], [9.809, 8.441, 3.462], [5.358, 6.591, 6.532], [7.144, 2.184, 3.271], [0.42, 2.925, 0.798], [6.467, 9.793, 2.653], [0.703, 8.052, 5.702], [1.725, 5.117, 8.392], [2.423, 7.466, 8.934], [7.049, 8.642, 3.04], [8.01, 7.544, 6.641], [7.788, 7.886, 2.005], [2.367, 8.727, 4.041], [7.318, 5.194, 6.504], [6.935, 2.785, 5.716], [2.556, 0.886, 8.155], [4.14, 5.292, 2.651], [0.629, 3.963, 1.737], [0.793, 3.776, 6.522], [2.563, 8.97, 1.251], [5.339, 1.081, 4.475], [7.513, 4.488, 0.41], [1.805, 5.824, 3.523], [7.024, 0.588, 0.385], [1.625, 1.529, 9.13], [7.109, 3.245, 4.266], [2.098, 3.465, 6.808], [9.52, 8.152, 4.802], [7.216, 6.8, 1.254], [7.208, 4.581, 3.823], [9.254, 5.873, 7.841], [6.89, 0.22, 8.906], [7.104, 8.294, 4.457], [8.155, 7.949, 5.227], [7.252, 3.743, 6.93], [0.229, 3.091, 5.409]], "H": [[0.484, 7.778, 6.722], [9.53, 6.692, 8.494], [5.624, 6.794, 7.563], [7.6, 1.917, 5.81], [6.255, 0.026, 6.403], [5.474, 7.154, 2.336], [1.379, 6.234, 0.303], [8.217, 3.46, 7.354], [9.08, 6.016, 0.602], [6.138, 8.328, 4.936], [9.084, 3.188, 5.178], [0.6, 1.864, 3.725], [9.756, 5.98, 4.349], [0.168, 8.642, 8.812], [2.965, 1.645, 4.118], [2.845, 3.377, 4.265]]}}, "structure_relaxed_by_dft": {"cubic_cell_side_angstrom": 9.896, "positions_angstrom": {"B": [[2.48, 6.781, 4.394], [3.987, 9.805, 6.158], [0.301, 4.762, 7.768], [9.481, 1.603, 0.434], [5.455, 2.306, 5.477], [4.457, 9.778, 9.336]], "C": [[2.44, 2.487, 4.716], [2.221, 8.751, 9.727], [4.733, 9.737, 0.989], [3.789, 3.823, 8.449], [2.578, 4.215, 7.906], [9.711, 4.58, 2.65], [3.898, 3.884, 9.843], [2.679, 3.53, 0.602], [6.1, 5.492, 4.332], [5.383, 0.045, 6.973], [1.696, 2.634, 0.073], [8.075, 1.309, 0.91], [8.213, 4.671, 2.393], [8.173, 8.619, 7.543], [3.932, 6.587, 4.666], [5.851, 6.532, 1.662], [4.403, 2.886, 6.354], [6.246, 5.774, 5.704], [6.345, 1.084, 3.551], [8.011, 5.621, 1.102], [6.154, 3.796, 8.004], [4.306, 0.15, 4.551], [1.381, 8.937, 1.91], [7.706, 2.264, 1.946], [2.079, 4.207, 1.708], [2.139, 8.208, 5.379], [2.995, 1.096, 6.842], [5.11, 4.457, 0.349], [0.432, 5.442, 3.537], [4.277, 7.149, 5.897], [2.939, 2.491, 6.165], [1.82, 6.271, 9.196], [5.593, 0.122, 8.338], [6.039, 0.126, 1.307], [7.797, 3.6, 1.464], [3.332, 8.222, 6.402], [2.702, 5.092, 2.598], [8.042, 9.693, 8.194], [0.957, 2.355, 4.661], [0.531, 0.668, 9.521], [3.043, 9.453, 8.679], [4.818, 3.517, 7.539], [1.246, 8.851, 3.272], [9.171, 8.27, 2.171], [5.092, 5.326, 1.517], [3.71, 9.408, 1.957], [3.619, 9.398, 3.503], [3.045, 8.199, 7.869], [8.157, 6.144, 7.082], [0.233, 8.636, 1.186], [4.758, 5.795, 3.844], [0.663, 9.036, 9.648], [6.278, 4.249, 9.354], [9.828, 8.455, 3.501], [5.4, 6.606, 6.475], [7.243, 2.17, 3.26], [0.472, 2.805, 0.809], [6.481, 9.836, 2.683], [0.762, 7.966, 5.71], [1.632, 5.1, 8.475], [2.536, 7.448, 8.95], [7.088, 8.712, 3.107], [8.064, 7.573, 6.715], [7.798, 7.859, 2.123], [2.373, 8.826, 4.069], [7.353, 5.236, 6.468], [6.891, 2.885, 5.628], [2.574, 0.862, 8.121], [4.142, 5.306, 2.612], [0.667, 3.869, 1.75], [0.717, 3.7, 6.652], [2.555, 9.032, 1.261], [5.311, 1.185, 4.445], [7.432, 4.387, 0.402], [1.802, 5.749, 3.543], [7.052, 0.498, 0.397], [1.635, 1.464, 9.089], [7.161, 3.336, 4.18], [2.073, 3.487, 6.838], [9.549, 8.116, 4.839], [7.2, 6.79, 1.46], [7.162, 4.61, 3.653], [9.181, 5.807, 7.974], [6.919, 0.22, 8.903], [7.14, 8.351, 4.518], [8.189, 7.962, 5.286], [7.231, 3.785, 6.875], [0.152, 2.943, 5.581]], "H": [[0.585, 7.568, 6.704], [9.408, 6.596, 8.687], [5.664, 6.79, 7.512], [7.511, 1.981, 5.718], [6.3, 0.114, 6.383], [5.31, 7.327, 2.166], [1.051, 6.46, 0.058], [8.171, 3.436, 7.307], [9.001, 5.873, 0.719], [6.166, 8.37, 4.997], [8.992, 2.894, 5.433], [0.516, 1.859, 3.8], [9.69, 5.917, 4.272], [0.22, 8.475, 8.832], [2.923, 1.752, 4.082], [2.698, 3.471, 4.29]]}}, "run_times": ["melt and quenches on learned NEPs in LAMMPS, and an anneal on PET-MAD-S 1.6, 6 runs (110 to 111 atoms): 5,771 to 8,808 s each on 4 vCPUs (AMD EPYC).", "r²SCAN+rVV10 relaxation in VASP, 6 runs (110 to 111 atoms): 288 to 899 s each on 16 vCPUs (AMD EPYC, Intel Xeon).", "a step, with no result, 4 runs: 28 to 3,616 s each on 16 vCPUs (Intel Xeon).", "r²SCAN+rVV10 elastic constants in VASP, 6 runs (110 to 111 atoms): 488 to 1,002 s each on 16 vCPUs (AMD EPYC, Intel Xeon).", "HSE06 levels in VASP, 4 runs (110 to 111 atoms): 55 to 157 s each on 16 vCPUs (AMD EPYC, Intel Xeon).", "r²SCAN optical spectrum in VASP, 4 runs (110 to 111 atoms): 176 to 349 s each on 16 vCPUs (AMD EPYC, Intel Xeon)."]}